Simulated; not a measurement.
{"formula": "CaO", "space_group": "Fm-3m", "property": "a first look at the phonon spectrum and its stability", "method": {"name": "harmonic phonons in a learned potential, starting from the crystal as relaxed in r²SCAN", "program": "the learned potential PET-OMat", "settings": {"potential": "PET-OMat"}, "run_in": "PET-OMat", "by_quantity": ["standard entropy: PET-OMat, harmonic, on a structure that the potential relaxed and DFT didn't, at 298 K", "heat capacity: PET-OMat, harmonic, at constant volume, on a structure that the potential relaxed and DFT didn't, at 298 K", "highest phonon at Γ without LO–TO splitting: PET-OMat, harmonic, on a structure that the potential relaxed and DFT didn't"], "in_general": "The potential, and not DFT, relaxes the crystal. Force constants come from moving each atom in a supercell. A potential has no electric fields or spins, so the LO–TO splitting is missing. In PET-MAD, 14 of 217 non-magnetic crystals known at room temperature have imaginary modes, and nine in ten of the stable ones' entropies lie within 8% of measured ones (CRC Handbook; Robie and Hemingway, 1995). The potential gives the forces, and no DFT is run. Our own scripts relax the crystal, and find the force constants and frequencies at the calculated wavevectors. phonopy interpolates, and the scripts sum over its modes."}, "notes": ["Dispersion: every mode's frequency in cm⁻¹ along three lines from Γ, in the reciprocal axes of the conventional cell, up to the wave that doubles the primitive cell. A point with * is interpolated."], "values": {"has_no_imaginary_phonon_by_a_learned_potential": true, "lowest_optical_phonon_at_Γ_(negative_if_imaginary)_by_a_learned_potential_in_cm⁻¹": 256, "highest_phonon_at_Γ_without_the_LO_shift_by_a_learned_potential_in_cm⁻¹": 256, "lowest_phonon_among_the_waves_that_double_the_cell_(negative_if_imaginary)_by_a_learned_potential_in_cm⁻¹": 168, "most_imaginary_phonon_(negative_or_0_if_there_is_none)_by_a_learned_potential_in_cm⁻¹": 0, "top_of_the_phonon_spectrum_by_a_learned_potential_in_cm⁻¹": 530, "mean_phonon_frequency_by_a_learned_potential_in_cm⁻¹": 277, "ratio_of_the_lowest_phonon_gap's_upper_edge_to_its_lower_(1_if_there_is_no_gap)_by_a_learned_potential": 1, "zero-point_energy_by_a_learned_potential_in_meV_per_atom": 51.5, "vibrational_entropy_at_298_K_by_a_learned_potential_in_J/(K·mol_of_atoms)": 21.1, "harmonic_heat_capacity_at_298_K_by_a_learned_potential_in_J/(K·mol_of_atoms)": 21.3}, "structure": {"cell": {"a": 4.795}, "sites": [["Ca", "4a", 0, 0, 0], ["O", "4b", 0.5, 0.5, 0.5]], "relaxed_in": "r²SCAN", "starting_structure": "a measured one from the Crystallography Open Database"}, "notes_on_the_results": {"notes": ["Harmonic phonons in the learned potential PET-OMat, which learned PBE, from moving each atom in a supercell at least 16 Å across. The potential itself relaxed the crystal, to 14.17 Å³ per atom, and every value here is for that structure, which DFT didn't relax. The potential has no electric fields, so a polar insulator's LO–TO splitting is missing, and the top of its spectrum may be too low.", "Stability: no mode is imaginary at the wavevectors that were calculated, and the interpolation finds none between them, though it can miss a weak instability to a uniform strain.", "At Γ the optical modes are at 256 (×3) cm⁻¹. The whole spectrum's top is 530 cm⁻¹.", "On the zone's boundary, where a wave doubles the cell, the lowest mode at each point is 168 cm⁻¹ at L and 194 cm⁻¹ at X. The softest has 100% of its kinetic energy on Ca, and moves the atoms mostly across the wavevector. Ca moves furthest.", "The spectrum has no gap wider than 6 cm⁻¹.", "The mean frequency is 277 cm⁻¹. By element it is 226 for Ca and 328 for O. At 298 K the root-mean-square displacement along one axis is 0.073 Å for Ca and 0.079 Å for O.", "The zero-point energy is 51.5 meV per atom, and the vibrational free energy, with it, is 24 meV per atom at 298 K, −70 at 600 K and −251 at 1000 K. At 298 K the entropy is 21.1 and the heat capacity at constant volume 21.3 J/(K·mol of atoms), which is 86% of 3R. These leave out anharmonicity, thermal expansion and any part of the electrons or spins.", "Along (ζ, 0, 0), ζ = 0: 0 (×3), 256 (×3); ζ = 1/4*: 91 (×2), 123, 273 (×2), 437; ζ = 1/2: 141 (×2), 224, 274 (×2), 472; ζ = 3/4*: 180 (×2), 273, 282 (×2), 409; ζ = 1: 194 (×2), 280, 289 (×2), 379.", "Along (ζ, ζ, 0), ζ = 0: as above; ζ = 1/4: 102, 113, 179, 268, 271, 516; ζ = 1/2: 164, 212, 284, 293, 302, 451; ζ = 3/4: 191, 260, 266, 293, 352, 359; ζ = 1: 194 (×2), 280, 289 (×2), 379.", "Along (ζ, ζ, ζ), ζ = 0: as above; ζ = 1/8*: 74 (×2), 116, 267 (×2), 426; ζ = 1/4*: 126 (×2), 213, 281 (×2), 527; ζ = 3/8*: 157 (×2), 288 (×2), 320, 477; ζ = 1/2: 168 (×2), 292 (×2), 363, 454."]}, "run_times": {"this_calculation": ["The learned potential PET-OMat, relaxation, and finite-displacement phonons in a supercell (256 atoms, 12 displacements): 22 s on 4 vCPUs (AMD EPYC).", "phonopy, phonon spectrum and thermal properties from given force constants (2 atoms): 1 s on 4 vCPUs (Intel Xeon).", "phonopy, phonon dispersion from given force constants (2 atoms): 1 s on 4 vCPUs (Intel Xeon).", "Together these used 96 vCPU-seconds."]}}